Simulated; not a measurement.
{"formula": "YMg2Pd4Zn", "space_group": "R-3m", "property": "plasma frequency and Fermi velocity", "method": {"name": "r²SCAN", "program": "The DFT code and BoltzTraP2 26.3.1", "known_error": "In our tests on 28 metals, its plasma frequencies missed the measured ones by 13% in the median and were mostly too high, most of all in the magnets Fe and FeSn, at 1.7 and 2.6 times the measured."}, "notes": ["BoltzTraP2 interpolated the bands from 1248 irreducible k-points. The sums over the Fermi surface are at 300 K, without spin–orbit coupling. The plasma frequency is Drude's, unscreened. All electrons are taken to have one mean free path λ, which isn't calculated. Correlations that make electrons heavier are left out."], "values": {"plasma_frequency_eV": 5.79, "rms_fermi_velocity_1e5_m_per_s": 7.12, "resistivity_times_mean_free_path_1e-16_ohm_m2": 11.0, "lowest_plasma_frequency_eV": 5.04, "highest_plasma_frequency_eV": 6.13, "resistivity_times_mean_free_path_along_best_axis_1e-16_ohm_m2": 9.89, "resistivity_times_mean_free_path_along_worst_axis_1e-16_ohm_m2": 14.0}, "structure": {"cell": {"a": 4.524, "c": 22.864}, "sites": [["Y", "3a", 0, 0, 0], ["Mg", "6c", 0, 0, 0.2431], ["Pd", "6c", 0, 0, 0.1273], ["Pd", "6c", 0, 0, 0.3884], ["Zn", "3b", 0, 0, 0.5]], "relaxed_in": "r²SCAN", "starting_structure": "a calculated one from the Alexandria database"}, "ground_state": {"method": "r²SCAN", "program": "dft", "energy_above_hull_meV_per_atom": 73, "magnetic_order": "none"}, "notes_on_the_results": {"notes": ["The plasma frequency is 6.13 eV in the ab plane and 5.04 along c, with a root mean square of 5.79. On their own k-mesh, these sums have 0.43 states per eV and atom at the Fermi level.", "The resistivity times λ is 9.89 × 10⁻¹⁶ Ω m² in the ab plane and 14.0 along c, with a harmonic mean of 11.0."]}, "run_times": {"this_property": ["r²SCAN single point with band energies (8 atoms, 392 k-points, bands at 58 k-points): 27 s on 4 vCPUs (Intel Xeon).", "r²SCAN single point with band energies, 6 runs (8 atoms, 392 k-points): from 8 s (bands at 169 k-points) to 41 s (bands at 1,248 k-points) on 16 vCPUs, summing to 1.7 min.", "BoltzTraP2, band interpolation and Boltzmann transport, 4 runs (8 atoms): from 10 s (4 bands, 58 irreducible k-points) to 31 s (5 bands, 1,248 irreducible k-points) on 4 vCPUs (Intel Xeon), summing to 67 s.", "Together these used 33 vCPU-minutes."]}}